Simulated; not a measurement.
{"formula": "LiRhIn2", "space_group": "Fm-3m", "property": "phonon-limited electrical resistivity", "method": {"name": "Harmonic phonons and their coupling to the electrons by linear response in r²SCAN, without spin–orbit coupling, and then the Boltzmann equation, whose result our own script scales to the converged plasma energy", "program": "dft", "known_error": "In our tests it gave 0.35 to 1.6 times the measured resistivities of 37 compounds, and typically 0.85 times."}, "notes": ["The mesh of phonons stands for a supercell 14 Å wide. The electrons' smearing of 0.4 eV, with which the phonons were calculated, can hide a weak charge-density wave. For the sums over the Fermi surface, the phonons and their coupling were interpolated onto a much denser mesh.", "The wire is a square one along an edge of the cubic cell, whose walls scatter every electron diffusely. Wires in other directions may differ: in our two tests on cubic metals, they gave up to 7% more in NiAl, and about twice as much in ReO₃.", "In our tests on 20 superconductors, λ in r²SCAN was typically 1.5 times the value inferred from experiment."], "caution": "Some of these results are doubtful; see the notes after them.", "values": {"resistivity_300K_microohm_cm": 8.7, "resistivity_rise_300K_percent_per_K": 0.35, "resistivity_77K_microohm_cm": 1.7, "resistivity_of_8nm_wire_along_best_of_three_axes_300K_microohm_cm": 20, "current_weighted_mean_free_path_300K_nm": 11, "drude_lifetime_300K_fs": 11, "electronic_thermal_conductivity_by_wiedemann_franz_300K_W_per_m_K": 84, "plasma_energy_eV": 7.1, "root_mean_square_fermi_speed_1e6_m_per_s": 0.97, "states_of_both_spins_at_fermi_level_per_eV_per_atom": 0.35, "electron_phonon_coupling_lambda": 0.37, "transport_electron_phonon_coupling": 0.39, "phonon_energy_below_which_half_of_the_transport_coupling_lies_meV": 11, "phonon_energy_below_which_half_of_the_resistivity_at_77K_lies_meV": 9.4}, "structure": {"cell": {"a": 6.463}, "sites": [["Li", "4a", 0, 0, 0], ["Rh", "4b", 0.5, 0.5, 0.5], ["In", "8c", 0.25, 0.25, 0.25]], "relaxed_in": "r²SCAN", "starting_structure": "a calculated one from the Materials Project"}, "ground_state": {"method": "r²SCAN", "program": "dft", "energy_above_hull_meV_per_atom": 0, "magnetic_order": "none"}, "notes_on_the_results": {"notes": ["In μΩ cm, the resistivity is 1207 times the transport coupling, λ_tr, over the square of the plasma energy in eV, times 0.97 for how fully 300 K excites the phonons, and times 0.99 for the rest: the current favours the states that scatter least, and the bands change within kT of the Fermi level. The rise with temperature and the value at 77 K are by Ziman's formula, which at 77 K lay 10 to 80% above the full Boltzmann equation in our tests.", "The mean free path isn't scaled to the converged plasma energy, and its convergence with the mesh for the Fermi surface wasn't checked. With an eighth of the points on the mesh for the Fermi surface, the resistivity comes out within 1%, and the wire's differs by 3%. The full mesh's density of states is within 3% of the converged one. The phonons' own mesh wasn't refined. The phonons were calculated directly at none of the wavevectors that would double the primitive cell, so an instability there could be missed."]}, "run_times": {"this_property": ["r²SCAN single point (4 atoms, 5×5×5 k-mesh): 3 s on 4 vCPUs (AMD EPYC).", "r²SCAN relaxation, 2 runs (4 atoms, 2 steps): 7 s (15×15×15 k-mesh) and 8 s (8×8×8 k-mesh) on 4 vCPUs.", "r²SCAN DFPT electron–phonon coupling with its ground state, Boltzmann resistivity and Eliashberg equations (4 atoms, 9×9×9 k-mesh, 3×3×3 q-mesh, 26×26×26 fine k- and q-mesh): 11 min on 16 vCPUs (AMD EPYC).", "Together these used 3.0 vCPU-hours."]}}